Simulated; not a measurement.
{"formula": "Ni2Ru", "space_group": "C2/m", "property": "orbital make-up of the electronic states", "method": {"name": "r²SCAN, with Löwdin's projections of the states", "program": "our DFT code", "known_error": "In our tests on 61 crystals, our DFT code and VASP agreed within 0.05 eV on a centre and 1 point on a share nine times in ten, but another choice of orbitals often changes a share by 10 to 60% of itself, and typically moves a centre by 0.1 eV, or by 0.3 for an early metal's d and 0.7 for a metal's p."}, "notes": ["Our DFT code projects the states on free atoms' orbitals, made orthogonal by Löwdin's method, and our own script averages over energy, so counts and shares are approximate.", "A shell's centre is the mean energy of the middle 80% of its filled states, over all its element's atoms, and its marks are the means around their 10% and 90% points. Its count includes its share of the bonds, so a formally empty shell has one too.", "Energies are from the Fermi level, and states are counted down to −12 eV. A shell may have gaps between its marks, so its centre is a mean and needn't be a level. Weight in a distant band can pull a mark far out, and the centre too.", "Densities of states are of both spins, and are converged to about 5%, except beside narrow peaks and in dips. Those at the Fermi level are averaged over about 0.1 eV, so beside a steep edge they take in its tail.", "The rest of the states lies in shells that aren't named, such as most elements' outer s, or in no orbital, as between the atoms. Most metals' empty p shells aren't projected on, so their neighbours' counts and shares take in part of that weight.", "The remaining notes are on the crystal's structure and ground state.", "r²SCAN can give a metal moments that are too large, or that the real one lacks, and can choose the wrong order."], "values": {"filled_shells": {"Ni 3d": {"electrons_per_atom": 8.8, "centre_eV": -2.22, "lower_mark_eV": -4.3, "upper_mark_eV": -0.7}, "Ru 4d": {"electrons_per_atom": 7.3, "centre_eV": -3.39, "lower_mark_eV": -5.6, "upper_mark_eV": -0.7}}, "states_at_the_fermi_level_per_eV_per_atom": 1.1, "mean_states_per_eV_per_atom_in_ranges_from_the_fermi_level": {"−1.5 to 0 eV": 1.61, "−0.3 to 0 eV": 1.03, "0 to 0.3 eV": 1.35, "0 to 1.5 eV": 0.89}, "shares_at_the_fermi_level_percent": {"Ni 3d": 63, "Ru 4d": 32, "the rest": 5}, "states_at_the_fermi_level_per_eV_per_atom_of_its_element": {"Ni 3d": 1.04, "Ru 4d": 1.06}}, "structure": {"cell": {"a": 8.08, "b": 3.583, "c": 5.081, "beta": 108.68}, "sites": [["Ni", "4i", 0.0011, 0, 0.2599], ["Ni", "4i", 0.3321, 0, 0.4244], ["Ru", "4i", 0.3344, 0, 0.9239]], "relaxed_in": "r²SCAN", "starting_structure": "a calculated one from the Alexandria database"}, "ground_state": {"method": "r²SCAN", "program": "our DFT code", "energy_above_hull_meV_per_atom": 107, "magnetic_order": "ferromagnetic"}, "notes_on_the_results": {"notes": ["Within 1.5 eV of the Fermi level the density of states, per eV and atom and averaged over about 0.1 eV, is highest (2.19) at the lower end of that range. Within 1.5 eV of the Fermi level it is lowest (0.42) at +1.45 eV."]}, "run_times": {"this_property": ["Our DFT code, r²SCAN single point with density of states (6 atoms, 968 k-points, 5,600-point k-mesh for the density of states, spin-polarised): 99 s on 16 vCPUs (Intel Xeon)."]}}